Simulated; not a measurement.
{"series": "Ions by the loss of OH from Zr(NMe2)ₙ(OH), in the gas", "what_changes": "the number of NMe2 ligands, n", "about": "These values are gathered from the members' own records, and the series may have further members that aren't given here. A pair of members is compared in the methods that have both. The methods disagree on it if two put it in opposite orders, each by more than any stated margin, and it's otherwise too close to tell if one is within that margin. Signs are counted likewise. A percentage is null where the mean size is within the margin. Agreement between methods doesn't show that they're right.", "quantities": [{"quantity": "the threshold at 0 K of dissociative attachment, with the electron on what is lost, in eV", "methods_and_checks": ["A threshold is the least energy that an electron has to bring for the parts at rest, with no barrier or resonance calculated, and a negative one means that the step gives out energy. Single points in PySCF, in a triple-zeta basis with diffuse functions (quadruple zeta for CCSD(T)), on ωB97X-D3(BJ) structures, with a shared spin–orbit shift and, unless the value is vertical, zero-point energy. A member may never have been made. Each ion has the lowest form that any start reached. Other isomers weren't searched for, and may lie lower. Thresholds of attachment aren't checked against measurements."], "members": [{"member": "e⁻ + Zr(OH) → Zr + OH⁻", "note": "In the reference determinant of B2GP-PLYP-D3(BJ), Zr(OH) is a mixture of spins (⟨S²⟩ is 0.98, against 0.75 for a pure doublet), which makes B2GP-PLYP-D3(BJ) less sure. One determinant may give only part of the spin–orbit lowering of the free Zr, so thresholds that produce it may be too high.", "ωB97M-V": 3.48, "PBE0-D3(BJ)": 3.57, "r²SCAN-D4": 3.57, "B2GP-PLYP-D3(BJ)": 3.43, "CCSD(T)": 3.52}, {"member": "e⁻ + Zr(NMe2)(OH) → Zr(NMe2) + OH⁻", "note": "The methods disagree on the spin of Zr(NMe2)(OH): the triplet is lower in PBE0-D3(BJ) and r²SCAN-D4, by up to 0.05 eV. The relaxed Zr(NMe2)(OH) is taken as the singlet in every method. The methods disagree on the spin of Zr(NMe2): the quartet is lower in r²SCAN-D4, by up to 0.06 eV. The relaxed Zr(NMe2) is taken as the doublet in every method. Its own record has more doubts.", "ωB97M-V": 3.73, "PBE0-D3(BJ)": 3.87, "r²SCAN-D4": 3.89, "B2GP-PLYP-D3(BJ)": 3.71, "CCSD(T)": 3.62}, {"member": "e⁻ + Zr(NMe2)2(OH) → Zr(NMe2)2 + OH⁻", "note": "The methods disagree on the spin of Zr(NMe2)2: the triplet is lower in r²SCAN-D4, by up to 0.03 eV. The relaxed Zr(NMe2)2 is taken as the singlet in every method. In ωB97M-V, Zr(NMe2)2 is a mixture of spins (⟨S²⟩ is 0.52, against 0.00 for a pure singlet), and no energy is corrected for that.", "ωB97M-V": 3.89, "PBE0-D3(BJ)": 3.92, "r²SCAN-D4": 3.9, "B2GP-PLYP-D3(BJ)": 3.94}], "agreement": {"margin": 0.05, "all methods": {"on_each_member's_sign": {"agree": 3, "disagree": 0}, "on_each_pair's_order": {"agree": 2, "disagree": 0, "too_close_to_tell": 1}}, "PBE0-D3(BJ) against ωB97M-V": {"on_each_member's_sign": {"agree": 3, "disagree": 0}, "on_each_pair's_order": {"agree": 2, "disagree": 0, "too_close_to_tell": 1}, "mean_difference": 0.0867, "mean_absolute_difference_as_percent_of_the_mean_size": 2.3, "mean_absolute_difference_in_changes_between_members_as_percent_of_their_mean_size": 26.8}, "r²SCAN-D4 against ωB97M-V": {"on_each_member's_sign": {"agree": 3, "disagree": 0}, "on_each_pair's_order": {"agree": 2, "disagree": 0, "too_close_to_tell": 1}, "mean_difference": 0.0867, "mean_absolute_difference_as_percent_of_the_mean_size": 2.3, "mean_absolute_difference_in_changes_between_members_as_percent_of_their_mean_size": 36.6}, "B2GP-PLYP-D3(BJ) against ωB97M-V": {"on_each_member's_sign": {"agree": 3, "disagree": 0}, "on_each_pair's_order": {"agree": 3, "disagree": 0}, "mean_difference": -0.00667, "mean_absolute_difference_as_percent_of_the_mean_size": 1.1, "mean_absolute_difference_in_changes_between_members_as_percent_of_their_mean_size": 24.4}, "CCSD(T) against ωB97M-V": {"on_each_member's_sign": {"agree": 2, "disagree": 0}, "on_each_pair's_order": {"agree": 1, "disagree": 0}, "mean_difference": -0.035, "mean_absolute_difference_as_percent_of_the_mean_size": 2.1, "mean_absolute_difference_in_changes_between_members_as_percent_of_their_mean_size": 60.0}}}, {"quantity": "the threshold at 0 K of dissociative ionisation, in eV", "methods_and_checks": ["A threshold is the least energy that an electron has to bring for the parts at rest, with no barrier or resonance calculated, and a negative one means that the step gives out energy. Single points in PySCF, in a triple-zeta basis with diffuse functions (quadruple zeta for CCSD(T)), on ωB97X-D3(BJ) structures, with a shared spin–orbit shift and, unless the value is vertical, zero-point energy. A member may never have been made. Each ion has the lowest form that any start reached. Other isomers weren't searched for, and may lie lower. The check that follows covers only the members that are marked as within it. On 16 measured thresholds of dissociative ionisation (of halomethanes, three hydrides and three carbonyls), ωB97M-V is off by a mean of 0.25 eV (2.1%), which passes the limit of 3% that was set beforehand, as do its trends."], "members": [{"member": "e⁻ + Zr(OH) → Zr⁺ + OH + 2 e⁻", "note": "In the reference determinant of B2GP-PLYP-D3(BJ), Zr(OH) is a mixture of spins (⟨S²⟩ is 0.98, against 0.75 for a pure doublet), which makes B2GP-PLYP-D3(BJ) less sure. One determinant may give only part of the spin–orbit lowering of the free Zr⁺, so thresholds that produce it may be too high.", "ωB97M-V": 11.74, "PBE0-D3(BJ)": 11.47, "r²SCAN-D4": 11.54, "B2GP-PLYP-D3(BJ)": 11.68, "CCSD(T)": 11.92}, {"member": "e⁻ + Zr(NMe2)(OH) → Zr(NMe2)⁺ (rearranged) + OH + 2 e⁻", "note": "Zr(NMe2)⁺ has 1 new Zr–C contact at a bonding distance (2.59 Å) and 1 new Zr–H contact at a bonding distance (2.32 Å). So this value isn't comparable with an intact ion's. The methods disagree on the spin of Zr(NMe2)(OH): the triplet is lower in PBE0-D3(BJ) and r²SCAN-D4, by up to 0.05 eV. The relaxed Zr(NMe2)(OH) is taken as the singlet in every method. In ωB97M-V, Zr(NMe2)(OH) is a mixture of spins (⟨S²⟩ is 0.56, against 0.00 for a pure singlet), and no energy is corrected for that.", "ωB97M-V": 11.17, "PBE0-D3(BJ)": 10.94, "r²SCAN-D4": 10.98, "B2GP-PLYP-D3(BJ)": 11.1, "CCSD(T)": 11.28}, {"member": "e⁻ + Zr(NMe2)2(OH) → Zr(NMe2)2⁺ + OH + 2 e⁻", "ωB97M-V": 11.08, "PBE0-D3(BJ)": 10.9, "r²SCAN-D4": 10.94, "B2GP-PLYP-D3(BJ)": 11.01}], "agreement": {"margin": 0.05, "all methods": {"on_each_member's_sign": {"agree": 3, "disagree": 0}, "on_each_pair's_order": {"agree": 2, "disagree": 0, "too_close_to_tell": 1}}, "PBE0-D3(BJ) against ωB97M-V": {"on_each_member's_sign": {"agree": 3, "disagree": 0}, "on_each_pair's_order": {"agree": 2, "disagree": 0, "too_close_to_tell": 1}, "mean_difference": -0.227, "mean_absolute_difference_as_percent_of_the_mean_size": 2.0, "mean_absolute_difference_in_changes_between_members_as_percent_of_their_mean_size": 13.6}, "r²SCAN-D4 against ωB97M-V": {"on_each_member's_sign": {"agree": 3, "disagree": 0}, "on_each_pair's_order": {"agree": 2, "disagree": 0, "too_close_to_tell": 1}, "mean_difference": -0.177, "mean_absolute_difference_as_percent_of_the_mean_size": 1.6, "mean_absolute_difference_in_changes_between_members_as_percent_of_their_mean_size": 9.1}, "B2GP-PLYP-D3(BJ) against ωB97M-V": {"on_each_member's_sign": {"agree": 3, "disagree": 0}, "on_each_pair's_order": {"agree": 3, "disagree": 0}, "mean_difference": -0.0667, "mean_absolute_difference_as_percent_of_the_mean_size": 0.6, "mean_absolute_difference_in_changes_between_members_as_percent_of_their_mean_size": 1.5}, "CCSD(T) against ωB97M-V": {"on_each_member's_sign": {"agree": 2, "disagree": 0}, "on_each_pair's_order": {"agree": 1, "disagree": 0}, "mean_difference": 0.145, "mean_absolute_difference_as_percent_of_the_mean_size": 1.3, "mean_absolute_difference_in_changes_between_members_as_percent_of_their_mean_size": 12.3}}}, {"quantity": "the threshold at 0 K of dissociative attachment, with the electron on what remains, in eV", "methods_and_checks": ["A threshold is the least energy that an electron has to bring for the parts at rest, with no barrier or resonance calculated, and a negative one means that the step gives out energy. Single points in PySCF, in a triple-zeta basis with diffuse functions (quadruple zeta for CCSD(T)), on ωB97X-D3(BJ) structures, with a shared spin–orbit shift and, unless the value is vertical, zero-point energy. A member may never have been made. Each ion has the lowest form that any start reached. Other isomers weren't searched for, and may lie lower. Thresholds of attachment aren't checked against measurements."], "members": [{"member": "e⁻ + Zr(OH) → Zr⁻ + OH", "note": "In the reference determinant of B2GP-PLYP-D3(BJ), Zr(OH) is a mixture of spins (⟨S²⟩ is 0.98, against 0.75 for a pure doublet), which makes B2GP-PLYP-D3(BJ) less sure. One determinant may give only part of the spin–orbit lowering of the free Zr⁻, so thresholds that produce it may be too high.", "ωB97M-V": 4.89, "PBE0-D3(BJ)": 4.54, "r²SCAN-D4": 4.51, "B2GP-PLYP-D3(BJ)": 4.97, "CCSD(T)": 4.98}, {"member": "e⁻ + Zr(NMe2)(OH) → Zr(NMe2)⁻ + OH", "note": "The methods disagree on the spin of Zr(NMe2)(OH): the triplet is lower in PBE0-D3(BJ) and r²SCAN-D4, by up to 0.05 eV. The relaxed Zr(NMe2)(OH) is taken as the singlet in every method. In ωB97M-V, Zr(NMe2)(OH) is a mixture of spins (⟨S²⟩ is 0.56, against 0.00 for a pure singlet), and no energy is corrected for that. Its own record has more doubts.", "ωB97M-V": 5.01, "PBE0-D3(BJ)": 4.88, "r²SCAN-D4": 4.91, "B2GP-PLYP-D3(BJ)": 5.11, "CCSD(T)": 4.99}, {"member": "e⁻ + Zr(NMe2)2(OH) → Zr(NMe2)2⁻ + OH", "note": "In the reference determinant of B2GP-PLYP-D3(BJ), Zr(NMe2)2⁻ is a mixture of spins (⟨S²⟩ is 0.98, against 0.75 for a pure doublet), which makes B2GP-PLYP-D3(BJ) less sure.", "ωB97M-V": 5.24, "PBE0-D3(BJ)": 5.18, "r²SCAN-D4": 5.2, "B2GP-PLYP-D3(BJ)": 5.35}], "agreement": {"margin": 0.05, "all methods": {"on_each_member's_sign": {"agree": 3, "disagree": 0}, "on_each_pair's_order": {"agree": 2, "disagree": 0, "too_close_to_tell": 1}}, "PBE0-D3(BJ) against ωB97M-V": {"on_each_member's_sign": {"agree": 3, "disagree": 0}, "on_each_pair's_order": {"agree": 3, "disagree": 0}, "mean_difference": -0.18, "mean_absolute_difference_as_percent_of_the_mean_size": 3.6, "mean_absolute_difference_in_changes_between_members_as_percent_of_their_mean_size": 82.9}, "r²SCAN-D4 against ωB97M-V": {"on_each_member's_sign": {"agree": 3, "disagree": 0}, "on_each_pair's_order": {"agree": 3, "disagree": 0}, "mean_difference": -0.173, "mean_absolute_difference_as_percent_of_the_mean_size": 3.4, "mean_absolute_difference_in_changes_between_members_as_percent_of_their_mean_size": 97.1}, "B2GP-PLYP-D3(BJ) against ωB97M-V": {"on_each_member's_sign": {"agree": 3, "disagree": 0}, "on_each_pair's_order": {"agree": 3, "disagree": 0}, "mean_difference": 0.0967, "mean_absolute_difference_as_percent_of_the_mean_size": 1.9, "mean_absolute_difference_in_changes_between_members_as_percent_of_their_mean_size": 8.6}, "CCSD(T) against ωB97M-V": {"on_each_member's_sign": {"agree": 2, "disagree": 0}, "on_each_pair's_order": {"agree": 0, "disagree": 0, "too_close_to_tell": 1}, "mean_difference": 0.035, "mean_absolute_difference_as_percent_of_the_mean_size": 1.1, "mean_absolute_difference_in_changes_between_members_as_percent_of_their_mean_size": 91.7}}}]}